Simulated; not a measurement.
{"formula": "ZnRh2Se4", "space_group": "Fd-3m", "property": "Seebeck coefficient against doping and temperature", "of": {"carriers": "electrons"}, "method": {"name": "Boltzmann equation at a constant relaxation time, on HSE06's bands with spin–orbit coupling, as our own script fitted them to its levels and r²SCAN's", "program": "The DFT code and BoltzTraP2 26.3.1", "known_error": "In our tests on 16 doped crystals with gaps under 1 eV in r²SCAN, it missed 66 measured coefficients by 20 μV/K in the median, and nine in ten by under 70."}, "notes": ["BoltzTraP2 interpolated the bands from 81 k-points that symmetry leaves distinct, and misses further points near the edges by about 1 meV.", "Each mass is that of one parabolic band with as many electrons and the same conductivity or Seebeck coefficient. Those are of the electrons alone, and count the undoped crystal's own among them.", "While one sign of carrier conducts, the coefficient depends on how the relaxation time changes with energy, and not on its length. The second set of values has scattering in proportion to the density of states, which in doped crystals missed measurements by more, nearly always falling short, and sometimes had the wrong sign.", "Doping only moves the Fermi level in the static crystal's bands, which is crude at 10²¹ per cm³. Phonon drag and polarons are left out, and whether the crystal can be so doped or so heated isn't calculated."], "caution": "Some of these results are doubtful; see the notes after them.", "values": {"net_doping_per_cm3": [1e+18, 1e+19, 1e+20, 1e+21], "seebeck_coefficient_microvolt_per_K": {"300 K": [-502, -306, -135, -54], "600 K": [-610, -413, -227, -101], "900 K": [-656, -485, -294, -139]}, "seebeck_coefficient_with_scattering_by_density_of_states_microvolt_per_K": {"300 K": [-442, -248, -85, -10], "600 K": [-538, -341, -156, -32], "900 K": [-586, -400, -208, -59]}, "conductivity_over_relaxation_time_1e18_per_ohm_m_s": {"300 K": [0.076, 0.75, 6.8, 52], "600 K": [0.065, 0.64, 6.2, 51], "900 K": [0.062, 0.57, 5.6, 48]}, "undoped_seebeck_coefficient_microvolt_per_K": {"600 K": -757, "900 K": -531}, "undoped_seebeck_coefficient_with_scattering_by_density_of_states_microvolt_per_K": {"600 K": -955, "900 K": -639}, "undoped_conductivity_over_relaxation_time_1e18_per_ohm_m_s": {"600 K": 0.00028, "900 K": 0.019}, "undoped_carriers_of_each_sign_per_cm3": {"600 K": 3700000000000000.0, "900 K": 2.9e+17}, "fermi_level_above_the_conduction_band_bottom_eV": {"300 K": [-0.09, -0.03, 0.06, 0.25], "600 K": [-0.24, -0.12, 0.02, 0.23], "900 K": [-0.41, -0.23, -0.05, 0.2]}, "conductivity_mass_in_electron_masses": {"300 K": [0.37, 0.37, 0.41, 0.54], "600 K": [0.43, 0.44, 0.46, 0.55], "900 K": [0.49, 0.49, 0.51, 0.59]}, "seebeck_mass_in_electron_masses": {"300 K": [1.1, 1.1, 1.1, 1.8], "600 K": [1.2, 1.2, 1.3, 1.8], "900 K": [1.5, 1.5, 1.5, 1.8]}, "highest_power_factor_over_relaxation_time_1e10_W_per_m_K2_s": {"300 K": 15, "600 K": 52, "900 K": 93}, "doping_at_that_power_factor_per_cm3": {"300 K": 1e+21, "600 K": 1e+21, "900 K": 1e+21}, "seebeck_coefficient_at_that_power_factor_microvolt_per_K": {"300 K": -54, "600 K": -101, "900 K": -139}, "with_a_coefficient_of_at_least_100_microvolt_per_K": {"highest_power_factor_over_relaxation_time_1e10_W_per_m_K2_s": {"300 K": 13}, "doping_at_that_power_factor_per_cm3": {"300 K": 1e+20}, "seebeck_coefficient_at_that_power_factor_microvolt_per_K": {"300 K": -122}}, "gap_of_these_bands_eV": 1.17}, "structure": {"origin_choice": 2, "cell": {"a": 10.454}, "sites": [["Zn", "8a", 0.125, 0.125, 0.125], ["Rh", "16d", 0.5, 0.5, 0.5], ["Se", "32e", 0.2623, 0.2623, 0.2623]], "relaxed_in": "r²SCAN", "starting_structure": "a calculated one, made by putting other elements into a structure from the Materials Project or the Crystallography Open Database and relaxing it with the learned potential PET-OMat"}, "ground_state": {"method": "r²SCAN", "program": "dft", "energy_above_hull_meV_per_atom": 5, "magnetic_order": "none"}, "notes_on_the_results": {"notes": ["The bands are r²SCAN's, corrected by a fit to HSE06's own levels at 33 k-points. Near the edges the fit misses a point that is left out of it by about 5 meV, on average.", "The bands have a gap of 1.17 eV, against a gap of 0.60 eV in r²SCAN with spin–orbit coupling.", "Within 0.3 eV of their bottom, the conduction bands have minima at a point near k = (0.89, 0, 0) (6 valleys) and at X (3 valleys, shared by 2 bands, 0.23 eV higher). Here k is in the reciprocal axes of the conventional cell. Valleys with a barrier of under 15 meV between them count as one.", "The undoped crystal's own electrons and holes change the coefficient by 10 μV/K or more up to 10¹⁸ per cm³ at 900 K, and the second set's often at heavier doping and lower temperature too. Those values hang on the gap, and on giving electrons and holes the same relaxation time.", "The undoped values hang on the gap, and the coefficient above all on the assumption that electrons and holes have the same relaxation time. At 600 K they hold only for a perfect crystal, since a real one's defects can outnumber so few carriers. At 600 K the coefficient can be tens of μV/K off, since the sums count no state over 18 kT from the Fermi level. At 300 K the gap is too wide for the sums to give them.", "The highest power factor is sought among the dopings of 10¹⁷ to 10²¹ per cm³ that give the coefficient the carriers' own sign, and leave the Fermi level within 0.5 eV of the gap. At 300, 600 and 900 K it is still rising at one of those limits. At 300 K its coefficient is under 100 μV/K in size, so the carriers' own conduction of heat would leave a poor thermoelectric.", "The remaining notes are on the crystal's structure and ground state.", "At its size, the gap in r²SCAN is typically 20 to 40% too narrow, by our tests, and can be under half the real one."]}, "run_times": {"this_property": ["r²SCAN+SOC single point with band energies, 7 runs (14 atoms, 4×4×4 k-mesh): from 8 s (bands at 3 k-points) to 56 s (bands at 65 k-points) on 16 vCPUs (Intel Xeon), summing to 2.8 min.", "Gaussian-process model of a hybrid's correction to the bands, 3 runs: 2 s each on 4 vCPUs (AMD EPYC), summing to 6 s.", "HSE06+SOC single point with band energies, 5 runs (14 atoms, 16 k-points, bands at 6 k-points, light settings): 1.7 to 2.8 min each on 32 vCPUs (Intel Xeon), summing to 12 min.", "BoltzTraP2, band interpolation and Boltzmann transport (14 atoms, 11 bands, 81 irreducible k-points): 7 s on 4 vCPUs (AMD EPYC).", "BoltzTraP2, band interpolation and search for valleys (14 atoms, 11 bands, 81 irreducible k-points): 6 s on 4 vCPUs (AMD EPYC).", "Together these used 7.0 vCPU-hours."]}}